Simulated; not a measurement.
{"material": "amorphous Ge₄₆Zn₃₄Ti₂₀ oxide", "family": "optical oxide films and glasses", "design": {"base": "Ge", "second": "Zn", "second_percent": 34, "third": "Ti", "third_percent": 20, "fourth": null, "fourth_percent": 0}, "nominal_atomic_percent": {"Ge": 17.29, "O": 62.41, "Ti": 7.52, "Zn": 12.78}, "method": "One cell of this glass, which learned potentials quenched from the melt and DFT then relaxed. One cell's values scatter about the glass's. Springs kept the hot anions from pairing. So fast a quench leaves more disorder than a real glass has, and the composition may really crystallise or unmix. VASP then calculated the cells in r²SCAN+rVV10 at one k-point, without spin. A cell counts as relaxed if no force is over 0.15 eV/Å. A learned potential proposes how the ions follow a strain or a field, and directions in which it slides are pinned. That can leave one cell's modulus a fifth too high. The moduli are Voigt's averages, an upper bound. Neighbours are counted within 1.32 times the cation's usual distance to its three nearest anions, and their means are over the cations. The mean bond length averages each kind of bond's median. The formation energy is from the elements' crystals and molecules, whose runs had their own cutoff and k-meshes, with no correction. The electrons' responses are plain r²SCAN's. The spectrum is of independent electrons on a finer mesh, with the empty bands raised by HSE06's shift. Tauc's line is fitted where α is 30,000 to 200,000 per cm, and no gap is given where it ends well below the cells' lowest transitions. The index is at 633 nm, from ε∞ in a finite field, with that spectrum's dispersion.", "check_against_measurements": {"summary": "Against measurements on dense films and bulk glasses of oxides and oxynitrides, this method's mean error, and its root-mean-square error in a change, were: density 1% low and 5% (45 cases); Young's modulus 18% low and 21% (29 cases); index 1% high and 3% (34 cases); dielectric constant κ 3% low and 37% (76 cases); Tauc gap 13% low and 23% (31 cases, and 1 with no value). Over amorphous materials of all sorts, they were 1% high and 2% for 50 bond lengths, and 1% high and 13% for 53 coordination numbers. No formation energy or thermal conductivity was compared.", "properties": {"density": {"bar": "met", "least_change_taken_as_resolved": "12%"}, "Young's modulus": {"bar": "missed, with an error in a change of 21% (23% among films), against a bar of 11% and 64% for predicting no change", "least_change_taken_as_resolved": "26%"}, "refractive index": {"bar": "missed, with an error in a change of 4.1% among films, against a bar of 3.5% and 19% for predicting no change", "least_change_taken_as_resolved": "7%"}, "dielectric constant κ": {"bar": "missed, with an error in a change of 37% (45% among films), against a bar of 15% and 90% for predicting no change", "least_change_taken_as_resolved": "57%"}, "Tauc gap": {"bar": "missed, with an error in a change of 23%, against a bar of 9% and 39% for predicting no change", "least_change_taken_as_resolved": "26%"}, "mean bond length": {"bar": "missed, with an error in a change of 2.7% among films, against a bar of 2% and 22% for predicting no change", "least_change_taken_as_resolved": "4%"}, "mean coordination number": {"bar": "missed, with an error in a change of 13% (15% among films), against a bar of 10% and 69% for predicting no change", "least_change_taken_as_resolved": "17%"}}}, "atoms_in_the_cell": {"Ge": 17, "O": 63, "Ti": 8, "Zn": 13}, "density_g_per_cm3": 4.61, "youngs_modulus_gpa": 87.931, "mean_coordination": 4.711, "mean_bond_length_angstrom": 1.901, "formation_energy_ev_per_atom": -2.068, "static_dielectric_constant": 12.497, "refractive_index": 1.949, "tauc_gap_ev": 4.303, "bulk_modulus_gpa": 79.798, "shear_modulus_gpa": 33.4, "electronic_dielectric_constant": 3.669, "hse06_gap_between_levels_at_gamma_ev": 4.089, "failures": [], "structure_from_the_learned_potential": {"cubic_cell_side_angstrom": 10.784, "positions_angstrom": {"Ge": [[3.722, 5.271, 7.401], [2.836, 4.758, 4.502], [0.124, 3.631, 10.008], [2.397, 7.838, 2.942], [4.732, 6.211, 0.888], [10.04, 1.874, 4.868], [6.453, 3.629, 8.08], [6.861, 3.754, 0.123], [10.568, 0.374, 9.678], [8.945, 10.065, 3.487], [4.075, 9.685, 4.919], [4.8, 8.065, 8.89], [8.828, 7.541, 5.506], [3.954, 1.226, 1.611], [5.188, 9.109, 2.072], [5.329, 3.055, 3.831], [3.278, 1.663, 5.623]], "O": [[9.304, 0.089, 8.554], [10.336, 6.654, 5.458], [2.469, 9.074, 4.229], [9.61, 6.317, 8.363], [10.089, 10.28, 0.358], [5.288, 1.817, 2.6], [1.663, 3.39, 0.088], [2.564, 6.566, 4.245], [9.023, 5.742, 3.018], [6.938, 10.215, 10.022], [8.713, 8.543, 9.66], [5.548, 2.158, 8.445], [5.244, 4.511, 0.071], [10.101, 2.05, 10.263], [7.524, 6.337, 5.661], [9.461, 3.565, 4.707], [4.151, 2.042, 0.022], [4.021, 9.619, 9.002], [7.033, 2.04, 0.375], [0.673, 1.529, 3.989], [2.477, 1.383, 7.177], [6.724, 8.493, 1.502], [0.439, 7.635, 10.531], [3.259, 4.07, 8.664], [8.148, 10.651, 1.992], [0.885, 7.059, 2.325], [4.008, 4.067, 3.309], [4.226, 10.678, 6.425], [1.357, 4.476, 3.428], [4.417, 8.11, 5.685], [9.791, 2.794, 2.158], [5.37, 9.689, 3.699], [4.225, 5.126, 5.694], [7.685, 4.414, 1.468], [4.007, 7.718, 2.071], [10.362, 1.783, 6.567], [2.267, 1.341, 1.911], [9.155, 7.972, 1.385], [4.982, 2.316, 5.445], [5.588, 5.104, 7.759], [3.718, 6.931, 8.088], [2.372, 3.22, 5.498], [8.789, 8.596, 6.875], [2.007, 5.671, 6.709], [4.608, 10.437, 1.08], [7.555, 3.063, 6.838], [5.963, 6.137, 2.12], [10.398, 5.091, 0.045], [3.26, 0.571, 4.26], [1.915, 9.113, 7.046], [1.424, 0.169, 9.273], [6.297, 8.197, 7.967], [7.609, 3.991, 9.355], [7.268, 0.079, 7.163], [8.287, 8.561, 4.149], [10.583, 9.682, 3.05], [1.899, 9.203, 1.722], [8.758, 0.687, 4.546], [5.099, 7.43, 10.479], [0.296, 3.937, 8.316], [3.119, 5.498, 0.605], [7.821, 6.323, 10.754], [6.96, 3.652, 3.951]], "Ti": [[2.654, 10.35, 7.956], [0.181, 8.754, 1.241], [8.041, 9.418, 0.448], [8.656, 3.952, 2.975], [3.411, 3.738, 10.403], [7.739, 6.569, 1.699], [9.507, 6.84, 9.989], [7.838, 9.429, 8.153]], "Zn": [[8.648, 1.476, 7.356], [0.113, 5.91, 3.759], [1.253, 6.017, 0.665], [5.862, 7.059, 6.254], [5.786, 0.97, 10.037], [0.236, 5.799, 7.293], [1.548, 10.713, 3.234], [7.878, 4.462, 5.604], [8.777, 1.535, 1.109], [2.531, 7.528, 6.104], [5.754, 1.048, 6.817], [1.099, 2.804, 2.526], [1.167, 2.801, 7.102]]}}, "structure_relaxed_by_dft": {"cubic_cell_side_angstrom": 10.777, "positions_angstrom": {"Ge": [[3.702, 5.28, 7.406], [2.844, 4.76, 4.476], [0.115, 3.633, 10.015], [2.387, 7.834, 2.942], [4.726, 6.206, 0.893], [10.054, 1.889, 4.873], [6.447, 3.629, 8.072], [6.849, 3.732, 0.12], [10.562, 0.372, 9.663], [8.934, 10.066, 3.492], [4.072, 9.682, 4.916], [4.811, 8.07, 8.89], [8.814, 7.531, 5.505], [3.949, 1.217, 1.615], [5.19, 9.091, 2.069], [5.347, 3.056, 3.816], [3.279, 1.664, 5.615]], "O": [[9.303, 0.069, 8.538], [10.328, 6.639, 5.463], [2.453, 9.069, 4.239], [9.563, 6.287, 8.352], [10.071, 10.288, 0.361], [5.298, 1.811, 2.589], [1.65, 3.4, 0.124], [2.556, 6.564, 4.243], [9.024, 5.742, 3.016], [6.935, 10.194, 10.015], [8.717, 8.539, 9.66], [5.538, 2.155, 8.432], [5.233, 4.506, 0.069], [10.083, 2.048, 10.246], [7.513, 6.322, 5.641], [9.484, 3.587, 4.692], [4.143, 2.045, 0.025], [4.055, 9.648, 8.984], [7.028, 2.014, 0.354], [0.696, 1.542, 3.995], [2.46, 1.385, 7.168], [6.738, 8.482, 1.517], [0.427, 7.629, 10.518], [3.249, 4.063, 8.661], [8.129, 10.647, 1.999], [0.869, 7.058, 2.321], [4.025, 4.075, 3.287], [4.216, 10.7, 6.414], [1.366, 4.473, 3.4], [4.408, 8.119, 5.708], [9.796, 2.773, 2.155], [5.371, 9.675, 3.697], [4.225, 5.156, 5.69], [7.686, 4.393, 1.461], [4.005, 7.696, 2.079], [10.357, 1.815, 6.579], [2.254, 1.323, 1.894], [9.156, 7.981, 1.399], [4.988, 2.332, 5.438], [5.576, 5.107, 7.752], [3.709, 6.936, 8.113], [2.387, 3.239, 5.498], [8.815, 8.584, 6.876], [1.994, 5.683, 6.726], [4.601, 10.42, 1.079], [7.551, 3.055, 6.828], [5.97, 6.122, 2.123], [10.371, 5.094, 0.06], [3.272, 0.573, 4.238], [1.913, 9.125, 7.058], [1.439, 0.185, 9.291], [6.31, 8.171, 7.964], [7.603, 4.003, 9.35], [7.254, 0.052, 7.161], [8.274, 8.558, 4.149], [10.576, 9.684, 3.044], [1.896, 9.194, 1.717], [8.762, 0.698, 4.557], [5.094, 7.451, 10.494], [0.314, 3.958, 8.328], [3.11, 5.487, 0.605], [7.815, 6.334, 10.758], [6.982, 3.644, 3.949]], "Ti": [[2.658, 10.361, 7.964], [0.179, 8.752, 1.232], [8.034, 9.414, 0.449], [8.664, 3.944, 2.955], [3.404, 3.734, 10.401], [7.739, 6.569, 1.715], [9.491, 6.828, 9.975], [7.831, 9.397, 8.145]], "Zn": [[8.635, 1.448, 7.337], [0.118, 5.902, 3.763], [1.247, 6.005, 0.671], [5.81, 6.968, 6.232], [5.752, 0.938, 10.014], [0.215, 5.803, 7.29], [1.544, 10.711, 3.243], [7.915, 4.459, 5.606], [8.776, 1.522, 1.095], [2.522, 7.539, 6.109], [5.767, 1.057, 6.788], [1.101, 2.803, 2.489], [1.181, 2.826, 7.11]]}}, "run_times": ["melt and quench on the learned potential PET-MAD-S 1.6 (with VASP's single points, to correct its pressure), 6 runs (98 to 101 atoms): 6,883 to 9,855 s each on 4 vCPUs (AMD EPYC, Intel Xeon).", "r²SCAN+rVV10 relaxation in VASP, 6 runs (98 to 101 atoms): 897 to 2,594 s each on 16 vCPUs (AMD EPYC, Intel Xeon).", "r²SCAN response to a field in VASP, 4 runs (101 atoms): 1,304 to 2,882 s each on 16 vCPUs (AMD EPYC, Intel Xeon).", "r²SCAN+rVV10 force constants in VASP, 4 runs (101 atoms): 1,126 to 1,982 s each on 16 vCPUs (AMD EPYC, Intel Xeon).", "r²SCAN+rVV10 elastic constants in VASP, 6 runs (98 to 101 atoms): 1,934 to 3,219 s each on 16 vCPUs (AMD EPYC, Intel Xeon).", "HSE06 levels in VASP, 4 runs (101 atoms): 372 to 444 s each on 16 vCPUs (AMD EPYC).", "r²SCAN optical spectrum in VASP, 4 runs (101 atoms): 656 to 1,270 s each on 16 vCPUs (AMD EPYC, Intel Xeon)."]}